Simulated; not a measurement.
{"formula": "K2TlCuF6", "space_group": "Fm-3m", "property": "magnetic ground state among collinear orders", "method": {"name": "r²SCAN", "program": "dft", "known_error": "On oxides and halides that come out as metals without a U in our tests, it told rightly whether a magnet has a net moment or is an antiferromagnet in 25 of 44, and gave moments to 32 of 38 that have no magnetic order. Its competing phases and elements may have used any of our builds. Put on one zero, their energies agreed within 0.13 meV per atom in nine of ten, but about one magnetic run in fifty ended in another state."}, "notes": ["The moments are spins alone, and a site's is that within a sphere whose radius is about 0.4 of its atom's shortest bond.", "The values with spin–orbit coupling rest on a further run, with no atom moved and the spins started along c. All the others leave it out.", "Without a U, r²SCAN can turn an insulating oxide or halide with moments into a metal.", "r²SCAN can give a metal moments that are too large, or that the real one lacks, and can choose the wrong order."], "caution": "Some of these results are doubtful; see the notes after them.", "values": {"magnetic_order": "antiferromagnetic", "kind_of_order_is_decided_in_this_method": true, "net_moment_μB_per_formula_unit": 0.0, "site_moments_μB": {"Tl": [0.06, -0.06], "Cu": [0.74, -0.74], "F": [0.05, -0.05]}, "with_spin_orbit": {"sizes_of_spin_moments_μB": {"Cu": 0.73}}, "without_it_on_the_same_k_points": {"sizes_of_spin_moments_μB": {"Cu": 0.74}}, "list_of_orders_from_another_structure_or_filling": [{"order": "spins opposed in 7/12 of the Cu–Cu pairs at 6.10 Å", "energy_meV_per_magnetic_atom": -55}, {"order": "the ground state's order (spins opposed in 2/3 of the Cu–Cu pairs at 6.10 Å)", "energy_meV_per_magnetic_atom": -51}, {"order": "spins opposed in half of the Cu–Cu pairs at 6.10 Å", "energy_meV_per_magnetic_atom": -38}, {"order": "parallel spins (0.6 μB on Cu)", "energy_meV_per_magnetic_atom": 0}]}, "structure": {"cell": {"a": 8.65}, "sites": [["K", "8c", 0.25, 0.25, 0.25], ["Tl", "4a", 0, 0, 0], ["Cu", "4b", 0.5, 0.5, 0.5], ["F", "24e", 0.2712, 0, 0]], "relaxed_in": "r²SCAN", "starting_structure": "a calculated one from the Open Quantum Materials Database"}, "ground_state": {"method": "r²SCAN", "program": "dft", "energy_above_hull_meV_per_atom": 95}, "notes_on_the_results": {"notes": ["By their coarse meshes of k-points, the list's energies can be several meV off.", "The runs in the list of orders had another structure, spin state or filling of the orbitals than the ground state, so their energies don't measure the coupling of its spins.", "Spins are opposed in 2/3 of the Cu–Cu pairs at 6.12 Å and in none at 8.65 Å. The spins form alternating (100) layers, 4.3 Å apart.", "This is the lowest state found from nine collinear starts. The list's distances and energies, per Cu, are from rougher runs with fewer k-points, on the structure to which parallel spins first relaxed. With the two compared states relaxed and with the full k-points, this state lies 52 meV per Cu below parallel spins. The order that is lowest in the list has no final run to set against this one, so the pattern of the opposed spins is in doubt. The list leaves out the state without moments, which lies at +78.", "Parallel spins gain 52 meV per Cu on leaving the crystal's symmetry, under which the electrons share a degenerate level's orbitals equally. That comes from filling some of those orbitals rather than others, together with the distortion, and mostly from the filling if the atoms hardly move. The comparison of the orders allows for it.", "In its magnetic order, a distortion strains the crystal by up to 1.7% and shifts atoms by up to 0.06 Å, which is averaged out in the structure that is given. Before that averaging, Cu has 6 F (4 at 1.93 and 2 at 2.08 Å)."]}}